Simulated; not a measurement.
{"formula": "Lu2Ti2O7", "space_group": "Fd-3m", "property": "Seebeck coefficient against doping and temperature", "of": {"carriers": "electrons"}, "method": {"name": "Boltzmann equation at a constant relaxation time, on r²SCAN's bands with spin–orbit coupling", "program": "The DFT code and BoltzTraP2 26.3.1"}, "notes": ["BoltzTraP2 interpolated the bands from 61 k-points that symmetry leaves distinct, and misses further points near the edges by about 2 meV.", "Each mass is that of one parabolic band with as many electrons and the same conductivity or Seebeck coefficient.", "While one sign of carrier conducts, the coefficient depends on how the relaxation time changes with energy, and not on its length. The second set of values has scattering in proportion to the density of states, which in doped crystals missed measurements by more, nearly always falling short, and sometimes had the wrong sign.", "Doping only moves the Fermi level in the static crystal's bands, which is crude at 10²¹ per cm³. Phonon drag and polarons are left out, and whether the crystal can be so doped or so heated isn't calculated.", "The remaining notes are on the crystal's structure and ground state.", "A real form can lie above another if it is made at high pressure or temperature. DFT can also misrank two forms, as r²SCAN puts rutile above anatase, and hcp Co above bcc.", "In a wide-gap oxide of Ti, V, Nb, Ta, Mo or W, the gap in r²SCAN is typically 0 to 15% below the measured edge of absorption, by our tests."], "caution": "Some of these results are doubtful; see the notes after them.", "structure": {"origin_choice": 2, "cell": {"a": 9.999}, "sites": [["Lu", "16c", 0, 0, 0], ["Ti", "16d", 0.5, 0.5, 0.5], ["O", "8a", 0.125, 0.125, 0.125], ["O", "48f", 0.4179, 0.125, 0.125]], "relaxed_in": "r²SCAN", "starting_structure": "a calculated one from the Materials Project"}, "values": {"net_doping_per_cm3": [1e+18, 1e+19, 1e+20, 1e+21], "seebeck_coefficient_microvolt_per_K": {"300 K": [-530, -335, -167, -79], "600 K": [-687, -489, -302, -158], "900 K": [-790, -592, -397, -222]}, "seebeck_coefficient_with_scattering_by_density_of_states_microvolt_per_K": {"300 K": [-452, -257, -85, 4], "600 K": [-570, -373, -183, -33], "900 K": [-664, -465, -270, -92]}, "conductivity_over_relaxation_time_1e18_per_ohm_m_s": {"300 K": [0.02, 0.2, 1.9, 13], "600 K": [0.013, 0.13, 1.3, 9.4], "900 K": [0.0079, 0.078, 0.77, 6.5]}, "fermi_level_above_the_conduction_band_bottom_eV": {"300 K": [-0.09, -0.03, 0.05, 0.17], "600 K": [-0.27, -0.15, -0.02, 0.12], "900 K": [-0.5, -0.32, -0.14, 0.05]}, "conductivity_mass_in_electron_masses": {"300 K": [1.4, 1.4, 1.5, 2.2], "600 K": [2.1, 2.1, 2.2, 3.0], "900 K": [3.6, 3.6, 3.7, 4.4]}, "seebeck_mass_in_electron_masses": {"300 K": [1.3, 1.3, 1.5, 2.7], "600 K": [2.2, 2.2, 2.4, 3.3], "900 K": [3.3, 3.3, 3.4, 3.8]}, "highest_power_factor_over_relaxation_time_1e10_W_per_m_K2_s": {"300 K": 8.1, "600 K": 23, "900 K": 32}, "doping_at_that_power_factor_per_cm3": {"300 K": 1e+21, "600 K": 1e+21, "900 K": 1e+21}, "seebeck_coefficient_at_that_power_factor_microvolt_per_K": {"300 K": -79, "600 K": -158, "900 K": -222}, "with_a_coefficient_of_at_least_100_microvolt_per_K": {"highest_power_factor_over_relaxation_time_1e10_W_per_m_K2_s": {"300 K": 7.6}, "doping_at_that_power_factor_per_cm3": {"300 K": 5e+20}, "seebeck_coefficient_at_that_power_factor_microvolt_per_K": {"300 K": -101}}, "gap_of_these_bands_eV": 3.06}, "ground_state": {"method": "r²SCAN", "program": "dft", "energy_above_hull_meV_per_atom": 19, "magnetic_order": "none"}, "notes_on_the_results": {"notes": ["The bands have a gap of 3.06 eV, against a gap of 3.07 eV without spin–orbit coupling.", "Within 0.3 eV of their bottom, the conduction bands have minima at Γ (one valley), at Γ (one valley, shared by 2 bands, 0.10 eV higher), at Γ (one valley, 0.27 eV higher) and at Γ (one valley, shared by 2 bands, 0.29 eV higher).", "The highest power factor is sought among the dopings of 10¹⁷ to 10²¹ per cm³ that give the coefficient the carriers' own sign, and leave the Fermi level within 0.5 eV of the gap. At 300, 600 and 900 K it is still rising at one of those limits. At 300 K its coefficient is under 100 μV/K in size, so the carriers' own conduction of heat would leave a poor thermoelectric.", "The remaining notes are on the crystal's structure and ground state.", "The crystal lies 19 meV per atom above another structure of this formula, one built by analogy with a form of Tb₂Ti₂O₇, in space group P2_1."], "on_the_method": {"known_error": "In our only tests with gaps over 1 eV in r²SCAN, on three oxides and TiCoSb, whose gaps reach 2.2 eV, it fell short of all 14 measured coefficients, typically by a third."}}, "run_times": {"this_property": ["r²SCAN+SOC single point with band energies, 3 runs (22 atoms, 4×4×4 k-mesh): from 17 s (bands at 13 k-points) to 40 s (bands at 68 k-points) on 16 vCPUs (AMD EPYC), summing to 87 s.", "BoltzTraP2, band interpolation and Boltzmann transport (22 atoms, 25 bands, 61 irreducible k-points): 10 s on 4 vCPUs (AMD EPYC).", "BoltzTraP2, band interpolation and search for valleys (22 atoms, 25 bands, 61 irreducible k-points): 3 s on 4 vCPUs (AMD EPYC).", "Together these used 24 vCPU-minutes."]}}